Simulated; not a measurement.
{"formula": "Sr2Au5Zn2", "space_group": "P4/mmm", "property": "Bader charges", "method": {"name": "r²SCAN, with Bader's analysis of the density", "program": "our DFT code", "known_error": "In our tests on over 100 crystals, our DFT code's and VASP's mean charges of an element differed by 0.01 e in the median, and by about 0.3 e at most, in perchlorates, where our DFT code's match a calculation with all the electrons."}, "notes": ["Sites are numbered by element in the order of the structure's list, and are given only where an element's atoms differ by 0.05 e or more.", "A Bader charge is not an oxidation state: in a salt it's usually smaller, and in an alloy it also counts how the atoms share the space.", "Our own script averages the atoms' charges, and gives any maximum of the density on a bond between two like atoms of a non-metal or metalloid to those atoms.", "Electrons between the atoms, as in an electride, count as an atom's unless the density has a maximum there.", "The values leave out spin–orbit coupling."], "values": {"mean_charges_e": {"Sr": 1.45, "Au": -0.67, "Zn": 0.24}, "charges_of_unlike_sites_e": {"Sr1": 1.42, "Sr2": 1.47, "Au1": -0.51, "Au2": -0.72}, "mean_basin_volumes_Å3": {"Sr": 17.7, "Au": 25.4, "Zn": 16.0}}, "structure": {"cell": {"a": 4.648, "c": 9.004}, "sites": [["Sr", "1a", 0, 0, 0], ["Sr", "1b", 0, 0, 0.5], ["Au", "1c", 0.5, 0.5, 0], ["Au", "4i", 0, 0.5, 0.2343], ["Zn", "2h", 0.5, 0.5, 0.3598]], "relaxed_in": "r²SCAN", "starting_structure": "a calculated one from the Alexandria database"}, "ground_state": {"method": "r²SCAN", "program": "our DFT code", "energy_above_hull_meV_per_atom": 106, "magnetic_order": "none"}, "run_times": {"this_property": ["Our DFT code, r²SCAN single point with Bader charges (9 atoms, 486 k-points): 55 s on 4 vCPUs (Intel Xeon)."]}}